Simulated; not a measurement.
{"formula": "Rb2ScV3F12", "space_group": "R-3m", "property": "relaxed structure and formation energy", "method": {"name": "r²SCAN+U (U = 1 eV on V)", "program": "dft", "known_error": "On oxides and halides with a U in our tests, it missed measured formation enthalpies by 0.03 eV per atom and volumes by 1% on average. Its competing phases and elements may have used any of our builds. Put on one zero, their energies agreed within 0.13 meV per atom in nine of ten, but about one magnetic run in fifty ended in another state."}, "notes": ["A learned potential took the relaxation's first steps, and DFT finished it. No distortion of lower symmetry was looked for, except any that an order of spins or orbitals brings, so the crystal may be unstable against one.", "The hull is built from a list of measured and predicted phases of these elements, in the same method. Most of those were relaxed by a learned potential and then loosely by DFT, which in a few left the potential's cell as it was.", "The energies of the metals with a U, and of O₂, F₂ and Cl₂, each have a shift that is fitted to measured formation enthalpies.", "In our tests on fluorides of Cr and Co, the method favoured the metal's higher valence by about 0.2 eV per metal atom, which bears on the energy above the hull.", "The states at the Fermi level are averaged over about 0.1 eV.", "A label such as F1 counts that element's sites, in the structure's order.", "The formation energy is relative to bcc Rb, hcp Sc (ferromagnetic in r²SCAN, unlike the real metal; the moments lower that metal by about 40 meV per Sc atom), V's fitted energy and F₂'s fitted energy.", "Our list of phases has no other structure of this formula, so none was compared.", "r²SCAN+U can choose the wrong magnetic order, or give one to a crystal that really has none."], "caution": "Some of these results are doubtful; see the notes after them.", "structure": {"cell": {"a": 7.386, "c": 18.616}, "sites": [["Rb", "6c", 0, 0, 0.3851], ["Sc", "3a", 0, 0, 0], ["V", "9d", 0.5, 0, 0.5], ["F", "18h", 0.1306, 0.8694, 0.9404], ["F", "18h", 0.1315, 0.8685, 0.1918]], "relaxed_in": "r²SCAN+U (U = 1 eV on V)", "before_relaxation": {"source": "a calculated one from the Alexandria database", "space_group": "R-3m", "cell": {"a": 7.53, "c": 18.893}, "sites": [["Rb", "6c", 0, 0, 0.3832], ["Sc", "3a", 0, 0, 0], ["V", "9d", 0.5, 0, 0.5], ["F", "18h", 0.1292, 0.8708, 0.9405], ["F", "18h", 0.1313, 0.8687, 0.1923]]}}, "values": {"formation_energy_eV_per_atom": -3.378, "energy_above_hull_meV_per_atom": 13, "band_gap_eV": 0.0, "states_at_fermi_level_per_eV_per_atom": 0.12, "unenhanced_sommerfeld_coefficient_mJ_per_K2_per_mol_of_atoms": 0.28, "density_g_per_cm3": 3.38, "volume_Å3_per_atom": 16.29, "magnetic_order": "ferromagnetic", "kind_of_order_is_decided_in_this_method": false, "net_moment_μB_per_formula_unit": 8.0, "dimensions_of_bonding": 3, "is_polar": false, "nearest_neighbours_Å": {"V–F": 2.0, "Sc–F": 2.01, "Rb–F": 3.08}, "neighbours": {"Rb": "6 F (3 at 3.08 and 3 at 3.32 Å) [9 more F at 3.67 to 3.72 Å]", "Sc": "6 F at 2.01 Å [ScF₆ octahedron]", "V": "6 F (4 at 2.00 and 2 at 2.05 Å) [VF₆ octahedron, angles 85 to 95°]", "F1": "1 Sc at 2.01 Å, 1 V at 2.05 Å (Sc–F–V 137°) and 1 Rb at 3.32 Å", "F2": "2 V at 2.00 Å (135° apart) and 1 Rb at 3.08 Å"}, "shortest_distances_of_other_pairs_Å": {"V–V": 3.69, "Sc–V": 3.76}, "lowest_mixture_of_other_formulas": [{"formula": "RbV2F6", "space_group": "Pnma", "share_of_atoms": 0.5, "formation_energy_eV_per_atom": -3.162, "structure_is_by_analogy": true}, {"formula": "RbSc2F7", "space_group": "Cmmm", "share_of_atoms": 0.278, "formation_energy_eV_per_atom": -4.078, "structure_is_by_analogy": true}, {"formula": "RbVF3", "space_group": "Pm-3m", "share_of_atoms": 0.139, "formation_energy_eV_per_atom": -3.074, "structure_is_from": "the Materials Project"}, {"formula": "VF2", "space_group": "P4_2/mnm", "share_of_atoms": 0.083, "formation_energy_eV_per_atom": -2.998, "structure_is_from": "the Materials Project"}], "energy_above_that_mixture_meV_per_atom": 13}, "notes_on_the_results": {"notes": ["Through its 6 F, Sc shares corners with 6 V. Through its 6 F, V shares corners with 2 Sc and 4 V (V–F–V 135°). That count leaves out Rb.", "The magnetic order is undecided, since the lowest states are too close to rank with confidence.", "Occupations of the d shells' natural orbitals, out of 1 for each spin, with U = 1 eV on V: V, majority 0.99 × 2, 0.71, 0.15, 0.13 and minority 0.13, 0.11, 0.05, 0.04 × 2.", "The electrons with a U may settle in several states, and this is the lowest that a search found in this cell.", "Any gap is under 0.05 eV. Its Fermi level lies about 0.3 eV below a gap of about 1.7 eV, with 1 hole between them for every 18 atoms.", "The crystal comes out as a metal with its U, which suits insulators: a U favours moments, and an order of charges or orbitals that would open a gap can be missed."]}, "run_times": {"relaxation_and_ground_state": ["The learned potential PET-OMat, first guess at the structure, which DFT may not use (18 atoms): 12 s on 4 vCPUs (AMD EPYC).", "r²SCAN+U single point, 6 runs (18 atoms): from 11 s (16 k-points, spin-polarised, light settings) to 28 s (98 k-points, spin-polarised, light settings) on 4 vCPUs (Intel Xeon), summing to 1.7 min.", "r²SCAN+U single point, 13 runs (spin-polarised): from 6 s (18 atoms, 128 k-points, light settings) to 1.9 min (36 atoms, 64 k-points, light settings) on 16 vCPUs (Intel Xeon), summing to 9.8 min.", "r²SCAN+U search for the lowest filling of the orbitals, 2 runs (18 atoms, 2×2×2 k-mesh, spin-polarised, light settings): 17 to 42 s each on 4 vCPUs (Intel Xeon).", "r²SCAN+U relaxation (18 atoms, 5×5×5 k-mesh, spin-polarised, 6 steps): 39 s on 16 vCPUs (Intel Xeon).", "r²SCAN+U single point with band energies, 3 runs (18 atoms, 400 k-points, spin-polarised): from 16 s (bands at 15 k-points) to 53 s (bands at 103 k-points) on 16 vCPUs (Intel Xeon), summing to 87 s.", "Together these used 3.4 vCPU-hours."]}}